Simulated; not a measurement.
{"material": "amorphous SiO₂/largely crystalline HfO₂ with an oxide layer of 75% C and 25% Ag", "family": "dipole layers between amorphous silica and largely crystalline hafnia", "design": {"dopant": "C", "codopant": "Ag", "share": 25}, "added_cations_1e14_per_cm2": {"Ag": 1.81, "C": 5.44}, "method": "Learned potentials made this structure. NEP89 quenched the two films, and PET-MAD relaxed them, and then, with every mass set to 25 u, melted the middle of the stack at 5000 K, held it at 3200 K for 4.5 ps, cooled it to 1400 K in 9 ps and then to 100 K, and relaxed it. r²SCAN at 500 eV (PAW, Γ point, dipole correction) then relaxed it for up to 12 steps, towards 0.12 eV/Å. Atoms tagged 0 stayed where the potentials put them, and those tagged 2 moved as one body. The undoped stacks' and crystalline oxides' values were calculated beforehand in the DFT code, with the same PAW files. A threshold shift is the vacuum step of a blank, which is the same stack with a layer of HfO₂, less this stack's. In trials with C alone, no chain of bonds joined the silica to the hafnia in 12 of 16 cells. The shift of such a cell is that of two separate faces with the oxide between them, and not of a bonded gate stack. About half of the carbon was free CO₂.", "check_against_measurements": "This method missed its check: for six elements, differences between mean shifts were 0.32 V off, where 0.25 was allowed and predicting no change gives 0.44. That supports a large change's direction, and not its size. The other quantities are unchecked. No measured shift was compared for Ag. No measured shift was compared for C.", "limits": "There is no silicon channel, gate metal or fixed charge, and the layer was put at the interface by hand. The potentials have no explicit long-range electrostatics. PET-MAD's energies favour large dipoles more than r²SCAN's do, so it probably exaggerates differences between layers. The slab's free faces can set its gap. The melt's height is fixed by an assumed volume for each oxide, which the added thickness mostly repeats.", "note": "This is one small glass. Its step scatters from glass to glass by 0.6 to 1.2 V, depending on the layer, so only the mean of many is a prediction. A state's shares are as the DFT code divides it among the atoms, and another division would give other shares.", "zero_of_the_shifts": "The blank only adds HfO₂ to HfO₂, which should shift nothing, yet its vacuum step lies 0.26 ± 0.05 V from that of the stack with no layer, for an unknown cause. So the zero of these shifts is unsure by about that much, and those from the blank were mostly more negative than the measured ones.", "threshold_shift_of_all_cells_V": {"mean": -0.97, "standard_error": 0.121, "cells": 117, "mean_from_the_stack_with_no_layer": -0.696}, "r2SCAN": {"vacuum_step_hafnia_less_silica_eV": -0.181, "slab_gap_eV": 3.553, "highest_filled_state_shares": {"Si": 0.01, "O": 0.46, "Hf": 0.0, "C": 0.02, "Ag": 0.52}, "lowest_empty_state_shares": {"Si": 0.0, "O": 0.47, "Hf": 0.52, "C": 0.01, "Ag": 0.01}, "threshold_shift_V": -0.215, "largest_force_left_eV_per_angstrom": 0.239, "dopants": {"Ag": {"effective_coordination_number": 5.1, "oxygen_bond_angstrom": 2.43, "share_of_its_oxygens_on_Si": 0.7, "share_of_its_oxygens_on_Hf": 0.4}, "C": {"effective_coordination_number": 2.65, "oxygen_bond_angstrom": 1.255, "share_of_its_oxygens_on_Si": 0.18, "share_of_its_oxygens_on_Hf": 0.53}}, "Si_O_Si_bridges": 42, "oxygens_on_one_Si": 12, "O_O_bonds": 0}, "structure_from_the_learned_potentials": {"cell_angstrom": [10.5, 10.5, 31.0], "elements": "Si O O Si Si Si Si O O Si Si O Si O O O O O O Si O O Si O O O O Si O Si O Si O O O O O O Si O O O Si O Si O Si Si O Si O Si Si O O Si O O O O O O O Si O Si O O O O O O O O O O Hf O O O O O O Hf Hf O Hf Hf Hf Hf O Hf O O Hf Hf Hf O O O O O O Hf Hf O O O O O O O Hf O O Hf O O O O O Hf O Hf O O O O O O O Hf O Hf O Hf Hf O O O Hf O Hf Hf O C O C Ag O O O C O C O C O Ag C O O O O O", "tags": "111001111100101010001101100110101000101010111000011100101001101101110101111211211211111112111211211121221121112122111221211122121221121121112211111111111111111111111", "positions_angstrom": [[3.021, 2.969, 14.366], [4.33, 4.544, 10.956], [2.774, 8.416, 11.49], [3.596, 3.694, 6.844], [5.059, 10.08, 8.664], [7.753, 6.175, 14.159], [2.428, 6.965, 12.092], [1.685, 2.975, 15.273], [9.319, 6.656, 13.867], [0.18, 6.852, 16.784], [6.963, 6.134, 8.431], [6.933, 4.547, 8.722], [9.395, 9.649, 11.488], [4.485, 0.013, 5.454], [9.867, 2.2, 10.842], [4.47, 0.942, 7.968], [2.812, 1.671, 13.355], [0.477, 1.61, 8.111], [4.698, 9.013, 7.516], [1.615, 8.083, 7.303], [3.856, 6.484, 12.611], [10.262, 5.88, 9.545], [4.222, 6.594, 6.797], [1.35, 6.996, 13.265], [8.264, 3.786, 10.84], [10.227, 4.294, 7.453], [6.672, 10.283, 8.83], [4.221, 9.149, 11.378], [5.305, 2.247, 12.713], [5.058, 1.201, 6.45], [7.118, 6.724, 12.727], [3.952, 9.093, 6.052], [10.016, 10.178, 10.039], [4.401, 7.62, 5.516], [2.312, 8.982, 6.094], [0.42, 6.954, 7.23], [0.451, 5.334, 16.267], [8.428, 6.353, 7.729], [4.352, 3.267, 9.955], [5.656, 6.439, 7.539], [10.288, 8.988, 12.806], [4.059, 3.789, 8.392], [3.999, 1.491, 12.221], [3.526, 2.067, 10.739], [7.259, 3.272, 9.604], [4.502, 2.638, 6.0], [7.608, 0.792, 7.932], [0.862, 3.185, 7.928], [8.03, 2.126, 8.803], [6.994, 7.566, 11.36], [2.212, 3.23, 18.208], [0.809, 4.95, 10.347], [9.959, 5.845, 7.969], [2.048, 3.235, 6.828], [8.295, 8.522, 11.167], [10.395, 0.1, 8.365], [6.883, 6.821, 9.904], [1.39, 3.783, 9.355], [3.802, 5.15, 6.196], [4.17, 9.76, 9.903], [4.22, 10.4, 12.359], [8.996, 0.065, 7.502], [0.397, 7.876, 15.485], [4.237, 4.92, 12.553], [0.916, 9.347, 8.104], [0.036, 7.687, 13.876], [5.858, 2.647, 10.016], [5.604, 8.372, 11.528], [6.688, 1.162, 6.615], [1.894, 5.912, 10.976], [2.917, 7.122, 7.712], [5.542, 4.76, 13.419], [0.614, 0.578, 21.167], [9.013, 9.522, 20.41], [1.035, 6.903, 18.282], [6.786, 0.41, 25.546], [6.246, 3.131, 14.267], [7.259, 6.798, 15.587], [8.716, 6.186, 23.906], [3.513, 5.473, 17.923], [1.911, 3.337, 20.768], [9.98, 4.146, 23.165], [6.888, 2.822, 16.395], [3.256, 2.0, 19.524], [7.118, 6.882, 17.675], [4.798, 3.72, 18.454], [0.613, 3.38, 16.869], [5.073, 7.103, 20.89], [0.271, 2.472, 22.226], [5.314, 5.986, 24.416], [9.203, 7.566, 21.78], [5.67, 2.43, 22.693], [1.037, 10.444, 16.418], [3.627, 9.578, 24.374], [2.695, 9.417, 20.322], [10.391, 6.096, 22.651], [7.653, 7.764, 23.2], [2.425, 0.339, 18.966], [7.864, 3.591, 18.203], [4.401, 2.909, 15.178], [6.698, 4.988, 25.39], [2.965, 4.186, 13.277], [0.418, 7.687, 23.67], [5.546, 10.029, 24.356], [9.876, 7.712, 19.593], [6.548, 8.546, 21.389], [7.46, 2.853, 23.457], [6.072, 6.351, 22.587], [7.847, 4.551, 14.264], [3.397, 0.535, 21.315], [2.038, 2.649, 23.291], [5.878, 6.496, 19.294], [2.79, 0.721, 23.119], [6.112, 8.057, 24.526], [3.449, 8.093, 21.959], [6.396, 9.8, 19.767], [3.372, 5.584, 20.634], [6.432, 0.442, 22.739], [4.672, 4.273, 23.393], [10.433, 9.789, 18.296], [3.56, 6.718, 24.918], [3.037, 4.339, 22.196], [8.346, 6.319, 19.429], [9.667, 0.759, 19.681], [8.595, 9.444, 23.817], [9.939, 0.978, 23.261], [0.098, 5.686, 20.627], [8.951, 2.573, 25.496], [9.261, 7.318, 17.47], [1.887, 5.812, 22.884], [4.507, 1.464, 23.942], [8.967, 4.482, 19.862], [6.179, 0.17, 15.837], [8.228, 1.102, 24.377], [9.908, 1.503, 13.624], [10.257, 9.431, 22.426], [8.353, 4.229, 24.591], [9.092, 3.126, 16.394], [9.647, 2.636, 20.586], [4.622, 2.873, 21.043], [2.51, 7.845, 23.674], [1.505, 9.776, 23.422], [6.326, 2.682, 19.377], [1.868, 5.067, 19.22], [4.504, 8.823, 19.726], [0.392, 0.155, 17.412], [0.959, 8.432, 20.77], [8.752, 1.216, 13.249], [1.244, 0.146, 14.088], [5.119, 1.034, 19.264], [8.532, 0.336, 12.26], [7.633, 1.051, 19.492], [7.958, 3.166, 16.921], [5.592, 5.335, 17.124], [9.496, 3.311, 11.049], [0.006, 1.402, 17.805], [5.332, 9.934, 15.543], [10.492, 4.284, 18.598], [10.095, 3.971, 14.011], [4.64, 4.889, 17.816], [7.221, 3.719, 20.75], [6.947, 8.774, 18.226], [7.713, 1.74, 13.737], [4.48, 9.2, 15.264], [10.344, 4.273, 11.525]]}, "structure_after_r2SCAN": {"cell_angstrom": [10.5, 10.5, 31.0], "elements": "Si O O Si Si Si Si O O Si Si O Si O O O O O O Si O O Si O O O O Si O Si O Si O O O O O O Si O O O Si O Si O Si Si O Si O Si Si O O Si O O O O O O O Si O Si O O O O O O O O O O Hf O O O O O O Hf Hf O Hf Hf Hf Hf O Hf O O Hf Hf Hf O O O O O O Hf Hf O O O O O O O Hf O O Hf O O O O O Hf O Hf O O O O O O O Hf O Hf O Hf Hf O O O Hf O Hf Hf O C O C Ag O O O C O C O C O Ag C O O O O O", "tags": "111001111100101010001101100110101000101010111000011100101001101101110101111211211211111112111211211121221121112122111221211122121221121121112211111111111111111111111", "positions_angstrom": [[2.988, 3.158, 14.25], [4.379, 4.654, 10.825], [2.707, 8.495, 11.4], [3.596, 3.694, 6.844], [5.059, 10.08, 8.664], [7.728, 6.377, 14.013], [2.4, 7.036, 11.993], [1.602, 3.299, 15.047], [9.294, 6.836, 13.703], [0.166, 7.341, 16.504], [6.963, 6.134, 8.431], [6.933, 4.547, 8.722], [9.308, 9.813, 11.399], [4.485, 0.013, 5.454], [9.941, 2.251, 10.69], [4.47, 0.942, 7.968], [2.839, 1.776, 13.365], [0.477, 1.61, 8.111], [4.698, 9.013, 7.516], [1.615, 8.083, 7.303], [3.835, 6.592, 12.529], [10.253, 5.882, 9.543], [4.222, 6.594, 6.797], [1.273, 7.068, 13.11], [8.272, 3.761, 10.852], [10.227, 4.294, 7.453], [6.672, 10.283, 8.83], [4.148, 9.236, 11.329], [5.331, 2.278, 12.705], [5.058, 1.201, 6.45], [7.09, 6.81, 12.568], [3.952, 9.093, 6.052], [9.991, 10.268, 9.986], [4.401, 7.62, 5.516], [2.312, 8.982, 6.094], [0.42, 6.954, 7.23], [0.481, 5.831, 15.985], [8.428, 6.353, 7.729], [4.368, 3.3, 9.936], [5.656, 6.439, 7.539], [10.273, 9.142, 12.593], [4.059, 3.789, 8.392], [4.003, 1.56, 12.222], [3.518, 2.152, 10.754], [7.261, 3.27, 9.605], [4.502, 2.638, 6.0], [7.608, 0.792, 7.932], [0.862, 3.185, 7.928], [8.03, 2.126, 8.803], [6.941, 7.7, 11.254], [2.12, 3.837, 17.887], [0.828, 4.966, 10.321], [9.959, 5.845, 7.969], [2.048, 3.235, 6.828], [8.179, 8.721, 11.08], [10.395, 0.1, 8.365], [6.872, 6.895, 9.847], [1.39, 3.783, 9.355], [3.802, 5.15, 6.196], [4.1, 9.869, 9.872], [4.155, 10.457, 12.349], [8.996, 0.065, 7.502], [0.367, 8.322, 15.183], [4.241, 5.04, 12.402], [0.916, 9.347, 8.104], [-0.003, 7.875, 13.656], [5.861, 2.65, 10.024], [5.529, 8.455, 11.428], [6.688, 1.162, 6.615], [1.93, 5.949, 10.883], [2.917, 7.122, 7.712], [5.552, 4.84, 13.242], [0.599, 1.312, 20.7], [8.886, 10.254, 20.008], [1.026, 7.527, 17.942], [6.804, 1.137, 25.106], [6.207, 3.285, 14.205], [7.22, 7.153, 15.33], [8.734, 6.914, 23.466], [3.374, 6.055, 17.496], [1.767, 4.071, 20.379], [9.998, 4.873, 22.724], [6.839, 3.17, 16.42], [3.224, 2.643, 19.16], [7.079, 7.388, 17.38], [4.612, 4.281, 18.11], [0.574, 3.902, 16.609], [5.062, 7.77, 20.482], [0.264, 3.199, 21.774], [5.332, 6.714, 23.975], [9.225, 8.305, 21.36], [5.692, 3.172, 22.193], [1.085, 10.832, 16.119], [3.645, 10.305, 23.934], [2.718, 10.043, 19.828], [10.425, 6.819, 22.231], [7.671, 8.492, 22.759], [2.492, 0.962, 18.483], [7.82, 4.588, 17.752], [4.352, 3.167, 15.099], [6.717, 5.715, 24.949], [2.972, 4.271, 13.062], [0.437, 8.414, 23.23], [5.564, 10.756, 23.915], [9.824, 8.39, 19.231], [6.548, 9.213, 20.962], [7.478, 3.58, 23.016], [6.093, 7.05, 22.151], [7.798, 4.762, 14.221], [3.327, 1.138, 20.864], [2.056, 3.377, 22.85], [5.772, 7.03, 18.882], [2.809, 1.448, 22.678], [6.13, 8.784, 24.086], [3.452, 8.762, 21.503], [6.475, 10.44, 19.34], [3.322, 6.256, 20.208], [6.45, 1.169, 22.298], [4.69, 5.0, 22.952], [10.367, 10.307, 17.963], [3.578, 7.445, 24.477], [3.036, 4.993, 21.801], [8.253, 6.996, 19.191], [9.631, 1.426, 19.261], [8.613, 10.171, 23.377], [9.957, 1.705, 22.821], [0.048, 6.398, 20.215], [8.969, 3.301, 25.055], [9.226, 7.76, 17.148], [1.905, 6.54, 22.443], [4.525, 2.191, 23.502], [8.895, 5.147, 19.542], [5.431, 0.266, 15.347], [8.247, 1.829, 23.936], [9.907, 1.746, 13.432], [10.281, 10.168, 22.025], [8.371, 4.956, 24.15], [9.033, 3.526, 16.19], [9.49, 3.279, 20.23], [4.341, 3.544, 20.767], [2.528, 8.572, 23.233], [1.523, 10.504, 22.982], [6.312, 3.28, 18.731], [1.8, 5.71, 18.89], [4.562, 9.472, 19.287], [0.409, 0.612, 17.069], [0.926, 9.157, 20.337], [8.736, 1.403, 13.182], [1.195, 0.256, 13.811], [5.123, 1.697, 18.956], [8.477, 0.504, 12.21], [7.659, 1.715, 18.817], [7.941, 3.758, 16.708], [5.445, 5.82, 16.713], [9.531, 3.327, 10.986], [0.07, 1.888, 17.407], [4.538, 10.028, 15.24], [10.386, 4.87, 18.292], [10.06, 4.224, 13.843], [4.48, 5.435, 17.405], [7.021, 4.212, 20.288], [6.978, 9.315, 17.85], [7.724, 1.872, 13.78], [3.653, 9.281, 15.141], [10.361, 4.292, 11.497]]}, "run_times": ["melt and quench of 2 cells with the learned potential PET-MAD, 64 runs (165 atoms): 2,186 to 5,695 s each on 4 vCPUs (AMD EPYC, Intel Xeon).", "r²SCAN relaxation, 126 runs (165 atoms): 220 to 1,682 s each on 16 vCPUs (AMD EPYC, Intel Xeon).", "HSE06 single point, 4 runs (165 atoms): 579 to 944 s each on 16 vCPUs (AMD EPYC, Intel Xeon)."]}